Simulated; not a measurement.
{"formula": "Li2IrO3", "space_group": "C2/c", "property": "Bader charges", "method": {"name": "r²SCAN, with Bader's analysis of the density", "program": "our DFT code", "known_error": "In our tests on over 100 crystals, our DFT code's and VASP's mean charges of an element differed by 0.01 e in the median, and by about 0.3 e at most, in perchlorates, where our DFT code's match a calculation with all the electrons."}, "notes": ["A Bader charge is not an oxidation state: in a salt it's usually smaller, and in an alloy it also counts how the atoms share the space.", "Our own script averages the atoms' charges, and gives any maximum of the density on a bond between two like atoms of a non-metal or metalloid to those atoms.", "The values leave out spin–orbit coupling."], "caution": "The crystal's structure or ground state is in some doubt; see the notes after the results.", "values": {"mean_charges_e": {"Li": 0.9, "Ir": 1.64, "O": -1.15}, "mean_basin_volumes_Å3": {"Li": 2.8, "Ir": 11.9, "O": 11.9}}, "structure": {"cell": {"a": 5.875, "b": 8.089, "c": 9.289, "beta": 105.73}, "sites": [["Li", "8f", 0.0723, 0.1171, 0.4065], ["Li", "8f", 0.2453, 0.1396, 0.7444], ["Ir", "8f", 0.0762, 0.3888, 0.9234], ["O", "8f", 0.0835, 0.3621, 0.4118], ["O", "8f", 0.1019, 0.1423, 0.9203], ["O", "8f", 0.2265, 0.3909, 0.7537]], "relaxed_in": "r²SCAN", "starting_structure": "a calculated one from the Materials Project"}, "ground_state": {"method": "r²SCAN", "program": "our DFT code", "energy_above_hull_meV_per_atom": 0, "magnetic_order": "none"}, "notes_on_the_results": {"notes": ["The remaining notes are on the crystal's structure and ground state.", "The crystal's relaxation began in space group Fddd with 24 atoms in the primitive cell, and didn't keep that symmetry.", "In our tests on compounds of Rh, Ir, Pd, Pt or Au with oxygen or a halogen, so narrow a gap in r²SCAN was typically 45 to 65% narrower than HSE06's, which may itself be too wide."]}, "run_times": {"this_property": ["Our DFT code, r²SCAN single point with Bader charges (24 atoms, 180 k-points): 29 s on 4 vCPUs (AMD EPYC)."]}}